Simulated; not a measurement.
{"formula": "KSrVO4", "space_group": "P2_12_12_1", "property": "lattice thermal conductivity", "of": {"temperature_K": 600}, "method": {"name": "the phonons' Boltzmann equation with three-phonon, four-phonon and isotope scattering, and wave-like tunnelling between branches, on forces from r²SCAN", "program": "The DFT code, and phono3py 4.13, with our own scripts for the force constants, the four-phonon rates and the isotopes' scattering", "known_error": "In our test of r²SCAN near 300 K on 7 crystals with such strongly damped phonons, it was typically a factor of 1.4 from the measured value, and mostly too low. Our first tests had four-phonon rates from the quartic constants alone. With this record's method, on r²SCAN's or r²SCAN+rVV10's forces from the DFT code, 68 crystals' conductivities near 300 K lay a median of 12% above their measured values, and missed them by a factor of 1.3 on average. Most of those have no molecular ion."}, "notes": ["The conductivity is a mean over directions, for the perfect lattice as it is at 0 K, whether or not that survives to this temperature.", "The force constants were fitted to the forces in 70 randomly displaced supercells, with Born charges found by perturbation theory with r²SCAN.", "The strongest bonds set the cubic forces' share, which says little of a loosely held atom.", "The carriers' medians are weighted by the heat that each mode carries, and that of the free path needn't be the product of the other two. These medians follow whichever modes still carry the heat, so more scattering can raise them.", "Branches are counted from the lowest at each wavevector.", "The phonons' mesh has 175 wavevectors, and a listed mode's share of the heat is that of all its equivalent wavevectors together. The modes nearest Γ also stand for the longer waves that the mesh misses, so their shares, and those of the lowest frequencies, depend on the mesh. The four-phonon rates are sampled at random, so the lifetime and share of a mode that is scattered mostly that way can be far off.", "Tunnelling between branches is in the conductivity, and is left out of the shares of the heat and of the medians.", "An element's sites are numbered in the order in which the structure lists them.", "Wavevectors q are in the reciprocal axes of the conventional cell.", "The remaining notes are on the crystal's structure and ground state.", "In a chromate or an alkali metal's vanadate, the gap in r²SCAN can be too wide, as four were by 15 to 23% in our tests."], "caution": "Some of these results are doubtful; see the notes after them.", "values": {"conductivity_W_per_m_K": 1.0, "conductivity_by_axis_W_per_m_K": {"a": 1.1, "b": 1.1, "c": 0.98}, "isotopically_pure_conductivity_W_per_m_K": 1.1, "conductivity_in_100_nm_grains_W_per_m_K": 1.0, "conductivity_by_axis_within_one_100_nm_grain_W_per_m_K": {"a": 1.0, "b": 1.1, "c": 0.94}, "frequency_below_which_heat_is_carried_in_100_nm_grains_cm-1": {"50%": 59, "90%": 391}, "percent_of_heat_by_the_lowest_three_branches_in_100_nm_grains": 63, "lattice_thermal_diffusivity_mm2_per_s": 0.42, "isochoric_heat_capacity_MJ_per_m3_K": 2.49, "heat_carriers": {"median_free_path_nm": null, "median_speed_km_per_s": 2.7, "median_lifetime_ps": null, "percent_of_heat_capacity_that_carries_half_the_heat": null}, "frequency_below_which_heat_is_carried_cm-1": {"50%": 59, "90%": 363}, "percent_of_heat_by_frequency_cm-1": {"0 to 100": 76, "100 to 200": 10, "200 to 300": 3, "300 to 400": 3, "400 to 500": 1, "500 to 600": 0, "600 to 700": 0, "700 to 800": 0, "800 to 900": 6, "over 900": 1}, "percent_of_heat_by_branch": {"1": 21, "2": 25, "3": 20, "4": 4, "5": 4, "6": 1, "7 to 84": 26}, "modes_that_carry_the_most_heat": [{"branch": 3, "at": "q = (0, 0, 1/5)", "equivalent_wavevectors": 2, "frequency_cm-1": 37, "speed_km_per_s": 5.4, "lifetime_ps": null, "percent_of_heat": null}, {"branch": 3, "at": "q = (0, 1/5, 0)", "equivalent_wavevectors": 2, "frequency_cm-1": 48, "speed_km_per_s": 5.1, "lifetime_ps": null, "percent_of_heat": null}, {"branch": 3, "at": "q = (1/7, 0, 0)", "equivalent_wavevectors": 2, "frequency_cm-1": 43, "speed_km_per_s": 4.7, "lifetime_ps": null, "percent_of_heat": null}, {"branch": 3, "at": "q = (0, 1/5, 1/5)", "equivalent_wavevectors": 4, "frequency_cm-1": 59, "speed_km_per_s": 4.7, "lifetime_ps": null, "percent_of_heat": null}, {"branch": 2, "at": "q = (1/7, 0, 0)", "equivalent_wavevectors": 2, "frequency_cm-1": 24, "speed_km_per_s": 2.9, "lifetime_ps": null, "percent_of_heat": null}, {"branch": 2, "at": "q = (1/7, 1/5, 1/5)", "equivalent_wavevectors": 8, "frequency_cm-1": 43, "speed_km_per_s": 2.9, "lifetime_ps": null, "percent_of_heat": null}, {"branch": 3, "at": "q = (1/7, 1/5, 0)", "equivalent_wavevectors": 4, "frequency_cm-1": 62, "speed_km_per_s": 4.5, "lifetime_ps": null, "percent_of_heat": null}, {"branch": 1, "at": "q = (0, 1/5, 0)", "equivalent_wavevectors": 2, "frequency_cm-1": 26, "speed_km_per_s": 2.8, "lifetime_ps": null, "percent_of_heat": null}], "heat_capacity_weighted_anharmonic_linewidth_percent_of_frequency": 6.8, "that_linewidth_without_four_phonon_scattering_percent": 3.7, "cubic_forces_at_classical_thermal_displacements_percent_of_harmonic": 22, "four_phonon_percent_of_heat_carrying_phonons_scattering": 21, "tunnelling_percent_of_conductivity": 48}, "structure": {"cell": {"a": 5.829, "b": 7.445, "c": 9.942}, "sites": [["K", "4a", 0.0165, 0.0926, 0.4224], ["Sr", "4a", 0.0208, 0.2505, 0.8013], ["V", "4a", 0.0157, 0.5253, 0.4161], ["O", "4a", 0.0066, 0.4299, 0.5732], ["O", "4a", 0.0684, 0.7477, 0.4367], ["O", "4a", 0.2362, 0.9843, 0.1687], ["O", "4a", 0.2439, 0.443, 0.3276]], "relaxed_in": "r²SCAN", "starting_structure": "a measured one from the Crystallography Open Database"}, "ground_state": {"method": "r²SCAN", "program": "dft", "energy_above_hull_meV_per_atom": 0, "magnetic_order": "none"}, "notes_on_the_results": {"notes": ["The isotopes' scattering is by Tamura's formula, with each atom's density of modes from our own sum over 11,904 wavevectors, in place of phono3py's widths.", "The four-phonon rates are our own sum of the golden rule. Beside the quartic constants, their amplitude has the cubic ones in second order, which cancel much of the quartic term where stiff bonds swing. Here four-phonon scattering still gives much of the mean linewidth. Small errors in the fitted constants can spoil that cancellation, so the linewidth may be too high, and the conductivity too low.", "Resonances, which the three-phonon rates already count, are subtracted from the four-phonon ones, and a rate that then falls below zero is set to zero.", "In a piezoelectric crystal single modes' lifetimes are sensitive to the dynamical quadrupoles, which are left out. So the listed modes have no lifetimes or shares of the heat, and only the speed is given for the carriers.", "The conductivity would be 26% higher without four-phonon scattering, and unchanged in the relaxation-time approximation.", "Our own correction for the longest sound waves, which phono3py's mesh samples poorly, gives 8% of the conductivity.", "The grains' walls are taken to scatter every phonon. The conductivity in grains includes 0.51 W/(m K) of tunnelling, which was calculated again with the walls' scattering added to the modes' widths. The values by axis within one grain include tunnelling.", "Tunnelling isn't calculated again for the mean values without four-phonon scattering and with one isotope of each element, but is held at 0.51 W/(m K).", "By the fitted force constants, the lowest optical mode at Γ is 71 cm⁻¹, with 42% of its kinetic energy on O (15% on O4 and 13% on O1), 38% on Sr and 10% on V; and the lowest mode of the waves that double the cell, at q = (0, 0, 1/2), is 45 cm⁻¹, moving the atoms mostly along a, with 36% of its kinetic energy on Sr, 29% on O, 20% on V and 15% on K. A mode can be low because its atoms are heavy, so these shares needn't show which atom is held most loosely.", "At 600 K its phonons are strongly damped. Heat then also shifts their frequencies, which is left out, and can change the value by a third or more.", "A separate calculation of its harmonic spectrum, by frozen waves, found no imaginary mode at its own wavevectors."]}, "run_times": {"this_property": ["Drawing of randomly displaced supercells: 2 s on 4 vCPUs (AMD EPYC).", "r²SCAN single point, 74 runs: from 8 s (140 atoms, 1 k-point) to 60 s (140 atoms, 6 k-points) on 16 vCPUs, summing to 29 min.", "r²SCAN DFPT permittivity and Born charges with their ground state (28 atoms, 24 k-points, further k-points of its own for the field's response): 14 s on 16 vCPUs (AMD EPYC).", "phono3py and our own script, phonon Boltzmann transport with three-phonon scattering and randomly sampled four-phonon processes, after a fit of force constants to given forces (28 atoms, 175 three-phonon q-points): 16 min on 16 vCPUs (AMD EPYC).", "Together these used 12 vCPU-hours."]}}